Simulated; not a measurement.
{"formula": "Ba2MgPd2Al", "space_group": "Ibam", "property": "one free layer's structure and bands, and the energy to peel it off the crystal", "method": {"name": "r²SCAN+rVV10", "program": "dft", "known_error": "In our tests its exfoliation energies lay within the wide scatter of measurements for three crystals and 35% under the one measurement for a fourth, and of gapless layers only graphene has been compared, whose work function it put 0.3 eV too low."}, "notes": ["Energies are for each Å² that the layer has in the crystal.", "The layer's values leave out spin–orbit coupling.", "The layer was relaxed with about 14 Å of vacuum between its images, keeping its symmetry, and wasn't tested for distortions or unstable vibrations. Its cell is converged to about 0.3% by its stress, with any steps made between relaxations in fixed cells.", "The space group and the ground state are the bulk crystal's, as are the sizes of the errors in the later notes, though their warnings about the method hold for the layer too."], "caution": "Some of these results are doubtful; see the notes after them.", "structure": {"free_layer": {"layer_group_in_its_standard_setting": "pmaa", "cell": {"a": 5.987, "b": 6.07, "gamma": 90.0}, "columns": ["element", "x", "y", "height_Å"], "atoms": [["Ba", 0.2499, 0.5, -2.99], ["Ba", 0.7501, 0.0, -2.99], ["Ba", 0.2499, 0.0, 2.99], ["Ba", 0.7501, 0.5, 2.99], ["Mg", 0.5, 0.25, 0.0], ["Mg", 0.5, 0.75, 0.0], ["Pd", 0.2274, 0.0, -1.494], ["Pd", 0.7726, 0.5, -1.494], ["Pd", 0.2274, 0.5, 1.494], ["Pd", 0.7726, 0.0, 1.494], ["Al", 0.0, 0.25, 0.0], ["Al", 0.0, 0.75, 0.0]], "relaxed_in": "r²SCAN+rVV10"}, "bulk_crystal": {"cell": {"a": 6.104, "b": 17.418, "c": 6.22}, "sites": [["Ba", "8j", 0.2509, 0.1638, 0], ["Mg", "4a", 0, 0, 0.25], ["Pd", "8j", 0.2279, 0.4157, 0], ["Al", "4b", 0.5, 0, 0.25]], "relaxed_in": "r²SCAN+rVV10", "starting_structure": "a calculated one from the Alexandria database"}}, "values": {"exfoliation_energy_meV_per_Å2": 32.6, "exfoliation_energy_meV_per_atom": 103, "layer_band_gap_eV": 0.0, "layer_states_at_fermi_level_per_eV_per_atom": 0.64, "layer_work_function_eV": 2.27, "layer_magnetic_order": "none", "layer_thickness_between_outermost_nuclei_Å": 5.98, "layer_strain_when_freed_percent": {"least": -2.4, "greatest": -1.9}, "layer_spacing_in_the_crystal_Å": 8.71, "shortest_contact_between_layers_Å": 4.28}, "ground_state": {"method": "r²SCAN+rVV10", "program": "dft", "energy_above_hull_meV_per_atom": 36, "magnetic_order": "none"}, "notes_on_the_results": {"notes": ["Those differ slightly, which adds to the error of any difference between the runs, and can by itself fail a check.", "The shortest contact between the crystal's layers is Ba–Ba, which may be partly a chemical bond, unlike those in the van der Waals crystals of our tests."]}, "run_times": {"this_property": ["r²SCAN+rVV10 single point, 5 runs (12 atoms, 648 k-points): 30 to 40 s each on 16 vCPUs (AMD EPYC), summing to 2.9 min.", "r²SCAN+rVV10 single point, 4 runs (12 atoms, cell with vacuum): from 23 s (81 k-points) to 92 s (81 k-points, spin-polarised) on 16 vCPUs (AMD EPYC), summing to 3.8 min.", "r²SCAN+rVV10 relaxation in a fixed cell, 5 runs (12 atoms, 81 k-points, cell with vacuum): from 63 s (3 steps) to 80 s (4 steps) on 16 vCPUs (AMD EPYC), summing to 6.0 min.", "r²SCAN+rVV10 single point with band energies (12 atoms, 90 k-points, bands at 100 k-points, cell with vacuum): 37 s on 16 vCPUs (AMD EPYC).", "Together these used 3.5 vCPU-hours."]}}